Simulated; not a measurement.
{"formula": "PN2H", "space_group": "P2/c", "property": "relaxed structure and formation energy", "method": {"name": "r²SCAN", "program": "dft", "known_error": "On compounds other than oxides and halides in our tests, it missed measured formation enthalpies by 0.06 eV per atom and volumes by 1.6% on average. Its competing phases and elements may have used any of our builds. Put on one zero, their energies agreed within 0.13 meV per atom in nine of ten, but about one magnetic run in fifty ended in another state."}, "notes": ["A learned potential took the relaxation's first steps, and DFT finished it. No distortion of lower symmetry was looked for, except any that an order of spins or orbitals brings, so the crystal may be unstable against one.", "The hull is built from a list of measured and predicted phases of these elements, in the same method. Most of those were relaxed by a learned potential and then loosely by DFT, which in a few left the potential's cell as it was.", "The formation energy leaves out zero-point energy, which matters with so much hydrogen, and in our tests those of compounds rich in N–H bonds lay 0.06 to 0.19 eV per atom below their measured enthalpies.", "A label such as P1 counts that element's sites, in the structure's order.", "The formation energy is relative to black P (measured enthalpies usually start from red P or else from white P, which lies higher), N₂ molecules and H₂ molecules.", "A real form can lie above another if it is made at high pressure or temperature. DFT can also misrank two forms, as r²SCAN puts rutile above anatase, and hcp Co above bcc.", "The gap in r²SCAN is typically 20 to 30% too narrow, by our tests."], "values": {"formation_energy_eV_per_atom": -0.467, "energy_above_hull_meV_per_atom": 9, "cohesive_energy_eV_per_atom": 4.29, "band_gap_eV": 5.5, "gap_is_direct": true, "least_direct_gap_eV": 5.5, "density_g_per_cm3": 2.67, "volume_Å3_per_atom": 9.33, "magnetic_order": "none", "dimensions_of_bonding": 3, "is_polar": false, "nearest_neighbours_Å": {"N–H": 1.02, "P–N": 1.57}, "neighbours": {"P1 and P2": "4 N at 1.57 to 1.68 Å", "N1, N2 and N4": "2 P at 1.57 to 1.59 Å (128 to 147° apart)", "N3 and N5": "1 H at 1.02 Å and 2 P at 1.67 to 1.68 Å (P–N–P 127 to 131°)", "H1": "1 N at 1.02 Å, facing 1 N at 2.49 Å (N–H···N 153°)", "H2": "1 N at 1.02 Å, facing 1 N at 2.61 Å (N–H···N 122°)"}, "lowest_mixture_of_other_formulas": [{"formula": "P3N5", "space_group": "C2/c", "share_of_atoms": 0.5, "formation_energy_eV_per_atom": -0.421, "structure_is_from": "the Materials Project"}, {"formula": "P3N9H12", "space_group": "P2_1/c", "share_of_atoms": 0.5, "formation_energy_eV_per_atom": -0.427, "structure_is_from": "the Materials Project"}], "energy_above_that_mixture_meV_per_atom": -43}, "structure": {"cell": {"a": 7.924, "b": 4.845, "c": 8.207, "beta": 108.64}, "sites": [["P", "4g", 0.182, 0.1884, 0.3824], ["P", "4g", 0.3177, 0.2934, 0.7679], ["N", "2e", 0, 0.2797, 0.25], ["N", "2f", 0.5, 0.8022, 0.25], ["N", "4g", 0.1654, 0.2832, 0.5726], ["N", "4g", 0.245, 0.1246, 0.8976], ["N", "4g", 0.3382, 0.3805, 0.3401], ["H", "4g", 0.0374, 0.3053, 0.5716], ["H", "4g", 0.46, 0.2909, 0.3677]], "relaxed_in": "r²SCAN", "before_relaxation": {"source": "a calculated one from the Materials Project", "space_group": "P2/c", "cell": {"a": 8.096, "b": 4.893, "c": 8.317, "beta": 108.86}, "sites": [["P", "4g", 0.1818, 0.1926, 0.3781], ["P", "4g", 0.3181, 0.2882, 0.7644], ["N", "2e", 0, 0.2835, 0.25], ["N", "2f", 0.5, 0.7995, 0.25], ["N", "4g", 0.1691, 0.2807, 0.5692], ["N", "4g", 0.2457, 0.1176, 0.891], ["N", "4g", 0.3338, 0.3865, 0.3354], ["H", "4g", 0.0438, 0.3102, 0.5684], ["H", "4g", 0.4552, 0.3012, 0.3693]]}}, "notes_on_the_results": {"notes": ["Through its 4 N, each P shares corners with 4 P (P–N–P 127 to 147°).", "The crystal lies 9 meV per atom above another structure of this formula, one from the Materials Project in space group P2_12_12_1. That structure has a formation energy of −0.476 eV per atom and 9.7 Å³ per atom, and is listed with 16 atoms in its primitive cell. On its own mesh of k-points, that structure's gap is 5.4 eV in r²SCAN. The Materials Project or the COD lists a sample in that space group.", "The relaxed crystal is itself among the listed phases, one from the Materials Project, and the Materials Project or the COD lists a sample in its space group.", "No moments survive from a start with parallel spins.", "The band gap is direct, at the zone-boundary point k = (0.5, 0, 0). Here k is in the reciprocal axes of the conventional cell."]}, "run_times": {"relaxation_and_ground_state": ["The learned potential PET-MAD, first guess at the structure, which DFT may not use (32 atoms): 20 s on 4 vCPUs (AMD EPYC).", "r²SCAN single point, 2 runs (32 atoms): 9 s (32 k-points, spin-polarised) and 11 s (140 k-points) on 16 vCPUs (AMD EPYC).", "r²SCAN relaxation (32 atoms, 32 k-points, 7 steps): 11 s on 16 vCPUs (AMD EPYC).", "r²SCAN single point with band energies, 2 runs (32 atoms, 32 k-points): 12 s (bands at 93 k-points) and 12 s (bands at 49 k-points) on 16 vCPUs (AMD EPYC).", "Together these used 16 vCPU-minutes."]}}